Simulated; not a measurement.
{"formula": "Bi2Mo3O12", "space_group": "P2_1/c", "property": "point defect", "of": {"defect": "interstitial O"}, "method": {"name": "HSE06 supercell at one k-point, with the atoms held where r²SCAN left them after a search in PBEsol, and corrected for its size", "program": "VASP 6.6.1, with our DFT code for the band gap and the permittivities, and pydefect 0.10.1 for the correction", "known_error": "This sort of defect wasn't checked systematically, but donors' levels deeper than 0.1 eV were 0.3 eV from measured ones on average, and anion vacancies' 0.5 eV."}, "notes": ["Charges from +4 to −2 were calculated, in a supercell of 136 atoms whose images lie 12.0 Å apart. There, at one mean-value k-point, away from Γ, VASP relaxed 23 defect structures with PBEsol, and then, with r²SCAN, the best at each charge that the defect held. A relaxation stops, often at its first step in the second functional, once it is predicted to gain under 4 meV more in the first or 8 meV in the second, and that gain is counted. One that runs out of steps may have up to 50 meV left. The size correction (after Kumagai and Oba) uses a static permittivity of 18 to 37 by axis.", "Each charge's spin was chosen in PBEsol, at a k-point that splits degenerate levels, so a higher one may be the true one. Only its likeliest places were calculated, so a lower one may have been missed. Only the nearest neighbours are listed, so longer bonds may be left out.", "In such a compound of Bi and Mo, HSE06's gap may be too wide as well as too narrow, and the levels' depths err with it.", "The remaining notes are on the crystal's structure and ground state.", "With spin–orbit coupling a gap in r²SCAN is usually too narrow, so it needn't be nearer the real one than the gap without."], "caution": "Some of these results are doubtful; see the notes after them.", "structure": {"cell": {"a": 7.709, "b": 11.463, "c": 11.951, "beta": 114.61}, "sites": [["Bi", "4e", 0.09, 0.1294, 0.4181], ["Bi", "4e", 0.2634, 0.6329, 0.7562], ["Mo", "4e", 0.0435, 0.6139, 0.4191], ["Mo", "4e", 0.2601, 0.1321, 0.8006], ["Mo", "4e", 0.4241, 0.6501, 0.1073], ["O", "4e", 0.0444, 0.2087, 0.8007], ["O", "4e", 0.0606, 0.0542, 0.2394], ["O", "4e", 0.1276, 0.2108, 0.0783], ["O", "4e", 0.1345, 0.5493, 0.5777], ["O", "4e", 0.1564, 0.0584, 0.6603], ["O", "4e", 0.2219, 0.6962, 0.1489], ["O", "4e", 0.2319, 0.7043, 0.4328], ["O", "4e", 0.2962, 0.5606, 0.9791], ["O", "4e", 0.3035, 0.0289, 0.9111], ["O", "4e", 0.3754, 0.2069, 0.4284], ["O", "4e", 0.4568, 0.0503, 0.2799], ["O", "4e", 0.4881, 0.185, 0.7973]], "relaxed_in": "r²SCAN", "starting_structure": "a calculated one from the Materials Project"}, "values": {"host_band_gap_eV": 3.68, "stable_charges": [2, 0, -2], "further_charges_may_be_stable": true, "transition_levels": [{"charges": "+2/0", "above_valence_band_eV": 1.13, "below_conduction_band_eV": 2.56}, {"charges": "0/-2", "above_valence_band_eV": 2.02, "below_conduction_band_eV": 1.66}]}, "ground_state": {"method": "r²SCAN", "program": "our DFT code", "energy_above_hull_meV_per_atom": 0, "magnetic_order": "none"}, "notes_on_the_results": {"notes": ["VASP then ran HSE06 on six of the defect's structures and on the perfect cell, with the atoms held. Those are the states that were stable in r²SCAN or might become so, and the hybrid hasn't tested any other charge. The valence-band top is the perfect cell's highest level, moved by r²SCAN's step from its k-point to the true top, and the gap of 3.7 eV is HSE06's by our DFT code. These values leave out spin–orbit coupling, which narrows the ground state's gap by 0.17 eV.", "As the Fermi level rises through the gap, the defect's charge goes from +2 to 0, then −2. (+2/0) lies 1.13 eV above the valence-band top and 2.56 eV below the conduction-band bottom. It takes more than one electron at once, but there the charge +1 lies 0.03 eV higher, so near that a negative U isn't shown. (0/−2) lies 2.02 eV above the valence-band top and 1.66 eV below the conduction-band bottom. It takes more than one electron at once (negative U), and there the charge −1 lies 0.32 eV higher.", "Counting from the valence-band top, the study from r²SCAN's energies, in the same gap, has (+3/+2) at 0.22 eV; (+2/+1) at 1.04 eV; (+1/0) at 1.08 eV; (0/−2) at 1.90 eV. Not all of that study's levels are settled.", "At a charge of −2, it has 2 Bi at 2.04 to 2.06 Å. At a charge of 0, it has 1 O at 1.47 Å. At a charge of +2, with two unpaired electrons and 88% of the atoms' spin on two O, it has 1 O at 1.24 Å.", "At a charge of +3, HSE06 leaves a force of 2.3 eV/Å, net of any in the perfect cell, on an atom of a localised state that misses being stable by 0.20 eV, so that state might gain up to some tenths of an eV by relaxing.", "Another form of this crystal is 1 meV per atom lower, so this one may be unstable to a distortion that this supercell can't hold.", "The remaining notes are on the crystal's structure and ground state.", "The ground state's band edges weren't searched for again with spin–orbit coupling, so its gap with that may be too wide.", "Without spin–orbit coupling, a wide gap in r²SCAN of an oxide of Bi is typically within about 10% of the measured edge of absorption."]}, "run_times": {"this_property": ["Our DFT code, r²SCAN single point (68 atoms, 12 k-points): 19 s on 16 vCPUs (AMD EPYC).", "Our DFT code, HSE06 single point with band energies (68 atoms, 6 k-points, bands at 3 k-points): 7.0 min on 32 vCPUs (AMD EPYC).", "Our DFT code, r²SCAN single point with band energies (68 atoms, 24 k-points, bands at 4 k-points): 31 s on 16 vCPUs (AMD EPYC).", "Our DFT code, r²SCAN DFPT Γ-point phonons, permittivity and Born charges with their ground state (68 atoms, 20 k-points, further k-points of its own for the field's response): 13 min on 16 vCPUs (AMD EPYC).", "pydefect, finite-size charge corrections, 29 runs: 2 to 5 s each on 4 vCPUs, summing to 81 s.", "Its runs, timed or not, include those on the perfect crystal, and the semilocal search for the defect's structures."]}}